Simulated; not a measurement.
{"material": "amorphous SiO₂/largely crystalline HfO₂ with an oxide layer of 50% Rb and 50% Sr, at 10.9×10¹⁴ cations/cm²", "family": "thinner and thicker dipole layers between amorphous silica and largely crystalline hafnia", "design": {"dopant": "Rb", "codopant": "Sr", "share": 50, "cations": 12}, "added_cations_1e14_per_cm2": {"Rb": 5.44, "Sr": 5.44}, "method": "Learned potentials made this structure. NEP89 quenched the two films, and PET-MAD relaxed them, and then, with every mass set to 25 u, melted the middle of the stack at 5000 K, held it at 3200 K for 4.5 ps, cooled it to 1400 K in 9 ps and then to 100 K, and relaxed it. r²SCAN at 500 eV (PAW, Γ point, dipole correction) then relaxed it for up to 12 steps, towards 0.12 eV/Å. Atoms tagged 0 stayed where the potentials put them, and those tagged 2 moved as one body. The undoped stacks' and crystalline oxides' values were calculated beforehand in the DFT code, with the same PAW files. A threshold shift is the vacuum step of a blank, which is the same stack with a layer of HfO₂, less this stack's. The blank's layer has as many cations as this one. What HSE06 adds to the blank is taken from a blank with eight. No cell was tested for whether bonds still join the silica to the hafnia.", "check_against_measurements": "At this dose the method failed its check. With La, Al and Y, mean shifts from the blank were 0.37 V off, where predicting no shift gives 0.29, though the three came out in the measured order. From the stack with no layer, which wasn't the check's zero, they were 0.20 V off. The measured values were interpolated or scaled from other doses, and the other elements and quantities are unchecked at this one. No measured shift was compared for Rb. Measured with Sr alone, in other stacks: the most negative of five caps of unknown dose (Kirsch et al., Applied Physics Letters, 2008), whose shifts were 0.25 to 0.6 V in size (Sivasubramani et al., VLSI Symposium 2007).", "limits": "There is no silicon channel, gate metal or fixed charge, and the layer was put at the interface by hand. The potentials have no explicit long-range electrostatics. PET-MAD's energies favour large dipoles more than r²SCAN's do, so it probably exaggerates differences between layers. The slab's free faces can set its gap. The melt's height is fixed by an assumed volume for each oxide, which the added thickness mostly repeats.", "note": "This is one small glass. Its step scatters from glass to glass by 0.6 to 1.2 V, depending on the layer, so only the mean of many is a prediction. A state's shares are as the DFT code divides it among the atoms, and another division would give other shares.", "zero_of_the_shifts": "The blank only adds HfO₂ to HfO₂, which should shift nothing, yet its vacuum step lies 0.41 ± 0.05 V from that of the stack with no layer, for an unknown cause. So the zero of these shifts is unsure by about that much, and those from the blank were mostly more negative than the measured ones.", "threshold_shift_of_all_cells_V": {"mean": -2.36, "standard_error": 0.113, "cells": 120, "mean_from_the_stack_with_no_layer": -1.944}, "r2SCAN": {"vacuum_step_hafnia_less_silica_eV": 1.391, "slab_gap_eV": 2.176, "highest_filled_state_shares": {"Si": 0.0, "O": 0.93, "Hf": 0.02, "Sr": 0.04, "Rb": 0.01}, "lowest_empty_state_shares": {"Si": 0.31, "O": 0.64, "Hf": 0.0, "Sr": 0.01, "Rb": 0.04}, "threshold_shift_V": -3.243, "largest_force_left_eV_per_angstrom": 0.072, "dopants": {"Rb": {"effective_coordination_number": 4.88, "oxygen_bond_angstrom": 2.84, "share_of_its_oxygens_on_Si": 0.58, "share_of_its_oxygens_on_Hf": 0.45}, "Sr": {"effective_coordination_number": 4.33, "oxygen_bond_angstrom": 2.458, "share_of_its_oxygens_on_Si": 0.61, "share_of_its_oxygens_on_Hf": 0.39}}, "Si_O_Si_bridges": 42, "oxygens_on_one_Si": 12, "O_O_bonds": 0}, "structure_from_the_learned_potentials": {"cell_angstrom": [10.5, 10.5, 31.0], "elements": "Si O O O O O O Si O Si O O Si O Si Si O O O O O O O Si O Si Si Si O Si O O Si O Si O O O Si Si O O O O O O Si Si O O O O O O Si Si O O O O O Si Si O O O O Si O Si O Si Hf O O Hf O O Hf Hf Hf O O Hf O O Hf O O O O O O Hf Hf O O Hf O O O O O O O O Hf O O Hf O O Hf Hf O O Hf O O O O O O Hf O Hf O O O Hf O O O Hf Hf Hf Hf O O O O O Hf Hf O Sr O O Sr Sr O O Rb Sr Rb O O O O Sr Rb Sr Rb Rb Rb", "tags": "111010101010111010011001010101100011111010010110000111001101001101000001211112221112221121212212111211121112221221221211222121111212212121212222111111111111111111111", "positions_angstrom": [[9.088, 6.962, 14.055], [1.522, 6.315, 16.271], [1.661, 5.995, 13.687], [4.388, 4.452, 6.294], [1.839, 8.418, 9.421], [7.135, 4.186, 6.227], [4.676, 4.061, 14.657], [8.097, 5.47, 6.603], [9.754, 1.953, 11.671], [2.338, 1.19, 6.039], [6.499, 1.134, 9.979], [5.652, 2.505, 7.672], [5.332, 7.252, 9.817], [6.731, 6.491, 10.199], [7.03, 9.374, 13.558], [0.326, 8.301, 8.664], [5.595, 0.885, 16.846], [5.387, 7.601, 8.272], [7.51, 8.94, 7.206], [4.119, 0.258, 11.756], [1.392, 6.486, 11.105], [2.685, 3.723, 8.007], [7.8, 0.941, 7.796], [0.626, 2.61, 11.315], [9.202, 10.196, 5.65], [6.53, 1.022, 15.573], [0.176, 9.542, 5.982], [0.758, 5.702, 12.368], [9.549, 5.746, 5.902], [3.496, 1.709, 11.427], [5.434, 8.925, 13.213], [5.148, 8.707, 6.01], [6.307, 1.23, 8.444], [0.181, 9.492, 7.596], [4.468, 2.62, 14.023], [7.0, 10.004, 15.05], [7.862, 1.958, 15.74], [3.863, 6.648, 10.14], [7.322, 5.114, 9.424], [5.132, 10.328, 6.267], [8.438, 5.937, 15.075], [1.743, 5.409, 6.067], [5.978, 4.854, 8.508], [9.724, 6.17, 12.711], [0.517, 6.892, 7.874], [3.457, 1.956, 9.804], [2.506, 7.508, 10.585], [0.481, 6.482, 6.3], [0.49, 7.967, 5.514], [2.345, 2.781, 5.581], [3.814, 0.568, 5.721], [5.442, 8.667, 10.65], [9.664, 8.301, 9.691], [1.925, 1.735, 11.895], [2.765, 4.144, 6.436], [6.256, 7.944, 6.942], [7.762, 4.034, 10.448], [2.414, 8.43, 14.798], [8.501, 5.274, 8.178], [4.413, 2.739, 12.293], [6.557, 0.323, 5.604], [7.849, 10.387, 6.535], [1.475, 7.169, 14.919], [3.154, 1.904, 14.563], [1.267, 0.123, 5.409], [0.953, 2.633, 9.666], [5.297, 0.058, 7.892], [2.272, 2.344, 8.752], [1.971, 1.234, 7.622], [5.749, 4.013, 7.118], [7.004, 6.656, 6.323], [4.522, 9.22, 11.909], [9.996, 2.207, 25.155], [1.556, 0.45, 21.896], [7.167, 3.922, 21.952], [0.853, 5.709, 21.478], [8.856, 3.59, 18.261], [3.598, 3.956, 25.582], [2.155, 7.454, 24.06], [4.746, 5.704, 25.148], [3.36, 7.482, 20.197], [7.106, 9.237, 19.869], [4.672, 7.493, 21.724], [9.994, 5.706, 25.164], [5.996, 5.705, 23.563], [6.038, 0.454, 25.53], [9.563, 1.973, 16.823], [2.099, 2.4, 19.854], [8.846, 7.457, 25.591], [4.554, 8.929, 19.561], [8.849, 0.463, 25.59], [10.136, 4.257, 20.971], [8.847, 3.955, 25.586], [4.744, 9.201, 25.154], [0.807, 9.106, 21.377], [0.745, 9.199, 23.579], [6.96, 2.179, 19.862], [8.398, 3.727, 20.138], [7.549, 10.341, 12.426], [0.789, 3.958, 25.528], [7.147, 7.453, 21.887], [8.957, 0.592, 18.189], [1.879, 8.87, 19.767], [3.273, 9.203, 23.766], [10.076, 7.213, 21.287], [10.387, 7.75, 14.673], [3.264, 4.127, 19.786], [8.525, 2.207, 23.766], [0.789, 0.456, 25.529], [7.411, 7.456, 24.057], [9.506, 1.885, 20.75], [3.597, 7.454, 25.581], [9.996, 9.205, 25.166], [5.918, 5.722, 21.364], [8.524, 9.208, 23.779], [3.27, 5.704, 23.765], [8.276, 0.471, 19.972], [0.752, 2.205, 23.573], [1.998, 5.774, 19.8], [7.149, 0.433, 21.942], [0.744, 5.709, 23.577], [3.276, 2.203, 23.772], [6.038, 3.961, 25.529], [5.837, 2.139, 21.534], [3.598, 0.452, 25.585], [5.69, 9.279, 21.322], [0.145, 3.517, 16.2], [4.688, 0.594, 21.085], [4.607, 5.876, 19.732], [7.412, 0.457, 24.062], [2.056, 7.452, 21.944], [8.523, 5.707, 23.776], [6.037, 7.451, 25.524], [8.448, 7.643, 20.186], [7.409, 3.957, 24.057], [0.865, 2.313, 21.371], [4.744, 2.204, 25.161], [2.012, 3.994, 21.961], [5.998, 2.211, 23.578], [7.491, 5.636, 20.043], [0.788, 7.456, 25.538], [5.998, 9.2, 23.572], [2.16, 3.954, 24.056], [2.161, 0.453, 24.058], [3.113, 8.408, 11.82], [7.25, 2.169, 11.897], [8.849, 7.39, 18.354], [4.718, 3.785, 21.167], [7.86, 9.502, 10.268], [1.628, 0.105, 14.196], [0.786, 4.122, 11.957], [7.905, 7.988, 13.54], [6.232, 4.091, 17.116], [2.471, 3.98, 15.968], [9.203, 3.609, 13.927], [3.754, 3.481, 18.06], [0.256, 0.741, 15.941], [9.579, 9.522, 20.528], [5.843, 1.701, 14.198], [3.901, 0.805, 18.688], [0.323, 9.056, 17.48], [9.836, 5.585, 17.12], [5.542, 6.064, 13.235], [9.707, 2.841, 7.652], [6.337, 8.436, 17.286]]}, "structure_after_r2SCAN": {"cell_angstrom": [10.5, 10.5, 31.0], "elements": "Si O O O O O O Si O Si O O Si O Si Si O O O O O O O Si O Si Si Si O Si O O Si O Si O O O Si Si O O O O O O Si Si O O O O O O Si Si O O O O O Si Si O O O O Si O Si O Si Hf O O Hf O O Hf Hf Hf O O Hf O O Hf O O O O O O Hf Hf O O Hf O O O O O O O O Hf O O Hf O O Hf Hf O O Hf O O O O O O Hf O Hf O O O Hf O O O Hf Hf Hf Hf O O O O O Hf Hf O Sr O O Sr Sr O O Rb Sr Rb O O O O Sr Rb Sr Rb Rb Rb", "tags": "111010101010111010011001010101100011111010010110000111001101001101000001211112221112221121212212111211121112221221221211222121111212212121212222111111111111111111111", "positions_angstrom": [[8.935, 6.796, 13.989], [1.426, 6.086, 16.238], [1.531, 5.87, 13.632], [4.388, 4.452, 6.294], [1.828, 8.393, 9.43], [7.135, 4.186, 6.227], [4.532, 3.89, 14.772], [8.097, 5.47, 6.603], [9.667, 1.844, 11.546], [2.338, 1.19, 6.039], [6.498, 1.118, 9.981], [5.652, 2.505, 7.672], [5.323, 7.227, 9.817], [6.728, 6.473, 10.192], [6.965, 9.322, 13.592], [0.326, 8.301, 8.664], [5.452, 0.688, 16.901], [5.387, 7.601, 8.272], [7.51, 8.94, 7.206], [4.046, 0.196, 11.689], [1.356, 6.418, 11.068], [2.685, 3.723, 8.007], [7.8, 0.941, 7.796], [0.544, 2.53, 11.252], [9.202, 10.196, 5.65], [6.389, 0.885, 15.643], [0.176, 9.542, 5.982], [0.656, 5.62, 12.299], [9.549, 5.746, 5.902], [3.417, 1.66, 11.441], [5.369, 8.91, 13.214], [5.148, 8.707, 6.01], [6.307, 1.23, 8.444], [0.181, 9.492, 7.596], [4.332, 2.475, 14.087], [6.924, 9.888, 15.099], [7.711, 1.834, 15.828], [3.846, 6.616, 10.1], [7.324, 5.102, 9.43], [5.132, 10.328, 6.267], [8.221, 5.721, 14.911], [1.743, 5.409, 6.067], [5.978, 4.854, 8.508], [9.622, 6.095, 12.618], [0.517, 6.892, 7.874], [3.439, 1.968, 9.821], [2.481, 7.446, 10.577], [0.481, 6.482, 6.3], [0.49, 7.967, 5.514], [2.345, 2.781, 5.581], [3.814, 0.568, 5.721], [5.42, 8.635, 10.655], [9.646, 8.32, 9.672], [1.834, 1.66, 11.848], [2.765, 4.144, 6.436], [6.256, 7.944, 6.942], [7.754, 3.977, 10.405], [2.232, 8.26, 14.786], [8.501, 5.274, 8.178], [4.326, 2.656, 12.346], [6.557, 0.323, 5.604], [7.849, 10.387, 6.535], [1.327, 6.973, 14.915], [2.988, 1.753, 14.525], [1.267, 0.123, 5.409], [0.928, 2.604, 9.621], [5.297, 0.058, 7.892], [2.272, 2.344, 8.752], [1.971, 1.234, 7.622], [5.749, 4.013, 7.118], [7.004, 6.656, 6.323], [4.474, 9.176, 11.9], [10.166, 1.98, 25.279], [1.714, 0.227, 22.016], [7.343, 3.693, 22.061], [1.0, 5.492, 21.606], [8.869, 3.396, 18.334], [3.768, 3.729, 25.705], [2.325, 7.228, 24.184], [4.916, 5.477, 25.272], [3.538, 7.246, 20.344], [7.289, 9.009, 20.008], [4.842, 7.252, 21.869], [10.164, 5.48, 25.287], [6.166, 5.478, 23.687], [6.208, 0.227, 25.653], [9.445, 1.762, 16.871], [2.244, 2.136, 20.0], [9.016, 7.231, 25.714], [4.754, 8.674, 19.703], [9.019, 0.236, 25.713], [10.312, 4.041, 21.033], [9.017, 3.728, 25.709], [4.914, 8.975, 25.277], [0.984, 8.89, 21.488], [0.915, 8.973, 23.702], [7.128, 1.944, 19.996], [8.55, 3.505, 20.249], [7.49, 10.346, 12.506], [0.959, 3.731, 25.652], [7.324, 7.237, 21.999], [8.989, 0.388, 18.274], [2.089, 8.704, 19.88], [3.443, 8.976, 23.89], [10.247, 7.006, 21.39], [10.216, 7.492, 14.729], [3.381, 3.908, 19.948], [8.695, 1.981, 23.89], [0.959, 0.23, 25.652], [7.581, 7.23, 24.18], [9.672, 1.673, 20.849], [3.767, 7.228, 25.704], [10.166, 8.979, 25.289], [6.091, 5.483, 21.49], [8.694, 8.982, 23.903], [3.44, 5.478, 23.888], [8.442, 0.248, 20.119], [0.922, 1.979, 23.696], [2.151, 5.57, 19.934], [7.335, 0.202, 22.06], [0.914, 5.483, 23.7], [3.446, 1.977, 23.895], [6.208, 3.735, 25.652], [6.003, 1.903, 21.661], [3.768, 0.226, 25.708], [5.884, 9.029, 21.475], [0.078, 3.291, 16.25], [4.857, 0.34, 21.255], [4.766, 5.634, 19.875], [7.582, 0.231, 24.185], [2.222, 7.237, 22.056], [8.693, 5.481, 23.899], [6.207, 7.224, 25.648], [8.616, 7.421, 20.293], [7.579, 3.731, 24.18], [1.013, 2.094, 21.515], [4.914, 1.978, 25.284], [2.179, 3.776, 22.066], [6.168, 1.984, 23.702], [7.649, 5.421, 20.168], [0.958, 7.23, 25.662], [6.168, 8.974, 23.695], [2.33, 3.728, 24.179], [2.331, 0.227, 24.181], [3.087, 8.326, 11.822], [7.13, 2.183, 11.945], [8.966, 7.185, 18.437], [4.891, 3.533, 21.269], [7.881, 9.528, 10.374], [1.476, -0.056, 14.204], [0.672, 4.046, 11.869], [7.827, 7.925, 13.495], [6.194, 3.884, 17.325], [2.41, 3.747, 16.184], [9.295, 3.374, 13.975], [3.755, 3.333, 18.178], [0.015, 0.51, 15.853], [9.789, 9.3, 20.564], [5.694, 1.542, 14.255], [3.842, 0.411, 18.986], [0.422, 8.895, 17.594], [9.69, 5.387, 17.055], [5.237, 6.105, 13.649], [9.644, 2.848, 7.751], [6.551, 8.4, 17.454]]}, "run_times": ["melt and quench of 2 cells with the learned potential PET-MAD, 64 runs (165 atoms): 2,137 to 5,387 s each on 4 vCPUs (AMD EPYC, Intel Xeon).", "r²SCAN relaxation, 121 runs (165 atoms): 129 to 1,321 s each on 16 vCPUs (AMD EPYC, Intel Xeon).", "HSE06 single point, 4 runs (165 atoms): 450 to 978 s each on 16 vCPUs (AMD EPYC, Intel Xeon)."]}